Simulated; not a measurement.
{"material": "amorphous Tb₀.₇Ba₀.₃O₀.₉₈N₀.₂₅ on 4H-SiC", "family": "amorphous insulators on GaN and silicon carbide", "design": {"channel": "4H-SiC", "host": "Tb", "guest": "Ba", "share": 0.3, "nitrogen": 0.2}, "what": "one cell of amorphous Tb₀.₇Ba₀.₃O₀.₉₈N₀.₂₅", "formula": "Ba13Tb30N10O43", "method": "Quenched from the melt with the learned potential PET-MAD, which also gave the vibrations, and relaxed with its cell in r²SCAN (our DFT code). The gap with vibrations is from one snapshot, so its difference from the gap at rest is noisy. A gap is at Γ. It passes over one filled level for every 20 anions, and up to as many empty ones that are spread over fewer than ten atoms. The optical permittivity is from r²SCAN in VASP.", "check_against_measurements": {"summary": "Barriers for holes were compared with 18 photoemission values from three groups, mostly of simple oxides on GaN. A change of insulator within one group's values was 0.63 eV off, against 1.03 eV for predicting no change, but among the metal oxides alone it was hardly better than predicting no change. Barriers for electrons failed the same check (1.6 eV off, no better than no change), and oxynitrides, the interface's own dipole and the other properties are unchecked.", "properties": {"barrier for holes": {"bar": "missed, with an error in a change of 0.63 eV, where 0.5 was allowed and predicting no change gives 1.03", "least_change_taken_as_resolved": "0.65 eV"}}, "failed": {"barrier for electrons": "an error in a change of 1.63 eV, against a bar of 0.50 and 1.60 for predicting no change"}}, "caveats": ["The learned potential treated Tb as Y. DFT has Tb with its 4f shell in the core, so the edges leave out any 4f levels.", "By our own rule, a cell is partly crystallised if its cations' strongest Bragg peak is over half a perfect crystal's. Glassy ones have 0.15 to 0.4 of it, and some lie between.", "The hybrid's gaps of these glasses can miss those of real films by about 2 eV either way. Silica's is 9.9 eV against a measured 8.9 (Afanas'ev and Stesmans, 2000), and MgO's barriers on GaN are 2.3 eV for holes and 0.1 for electrons, against a measured 1.2 and 2.8 (Supardan and colleagues, 2019)."], "caution": "Some of these results are doubtful; see the notes after them.", "quench_ps": 13.8, "partly_crystallised": true, "density_g_cm3": 7.061, "optical_permittivity_zz": 4.31, "gap_ev": {"r2scan": 2.126, "hse06": 2.868, "dielectric_dependent_pbe0": 3.46, "dielectric_dependent_pbe0_with_vibrations": 3.258}, "cations": {"Ba": {"anions_around": 5.538, "median_bond_angstrom": 2.73}, "Tb": {"anions_around": 5.567, "median_bond_angstrom": 2.301}}, "largest_force_left_ev_angstrom": 0.047, "structure_from_learned_potential": {"lattice_angstrom": [[12.01, 0.0, 0.0], [0.0, 12.01, 0.0], [0.0, 0.0, 12.01]], "sites_fractional": [["Ba", 0.3257, 0.0283, 0.7779], ["O", 0.4532, 0.8851, 0.6658], ["Ba", 0.2812, 0.7571, 0.7043], ["O", 0.7083, 0.898, 0.0026], ["O", 0.7326, 0.891, 0.3468], ["O", 0.1404, 0.9242, 0.7088], ["Ba", 0.2546, 0.0101, 0.0639], ["Ba", 0.3511, 0.7779, 0.3192], ["Tb", 0.5342, 0.014, 0.5727], ["Tb", 0.0726, 0.7646, 0.0944], ["Tb", 0.3657, 0.4916, 0.447], ["Tb", 0.751, 0.2097, 0.2224], ["Tb", 0.058, 0.2641, 0.4889], ["O", 0.2415, 0.3521, 0.7534], ["O", 0.1577, 0.9568, 0.3973], ["O", 0.2537, 0.7763, 0.1324], ["Tb", 0.9144, 0.7655, 0.6367], ["Tb", 0.0905, 0.5395, 0.5421], ["Ba", 0.6199, 0.793, 0.781], ["O", 0.6787, 0.1244, 0.3708], ["O", 0.6986, 0.9324, 0.6064], ["N", 0.2441, 0.3543, 0.0842], ["O", 0.6297, 0.1016, 0.8431], ["O", 0.9056, 0.0876, 0.1864], ["Tb", 0.7756, 0.0366, 0.7479], ["N", 0.2236, 0.1315, 0.2409], ["Tb", 0.5582, 0.0165, 0.9868], ["Tb", 0.7934, 0.0167, 0.4702], ["O", 0.8548, 0.34, 0.1302], ["Tb", 0.5677, 0.2473, 0.7469], ["O", 0.0501, 0.9192, 0.0022], ["N", 0.187, 0.1485, 0.5524], ["Tb", 0.8722, 0.7583, 0.338], ["N", 0.6259, 0.1141, 0.1305], ["O", 0.4021, 0.1378, 0.9765], ["Tb", 0.4112, 0.749, 0.0256], ["Tb", 0.3158, 0.2869, 0.9244], ["O", 0.8775, 0.0762, 0.9184], ["N", 0.473, 0.372, 0.8658], ["Tb", 0.5994, 0.2775, 0.4463], ["Tb", 0.591, 0.9825, 0.2714], ["O", 0.3839, 0.269, 0.3997], ["Tb", 0.2666, 0.5344, 0.1115], ["O", 0.4861, 0.6088, 0.3882], ["Ba", 0.7721, 0.2551, 0.9469], ["O", 0.472, 0.3988, 0.5882], ["O", 0.7263, 0.6481, 0.3035], ["Ba", 0.0426, 0.2465, 0.0667], ["O", 0.7557, 0.6948, 0.6262], ["O", 0.9888, 0.3571, 0.8895], ["Tb", 0.825, 0.2771, 0.6305], ["N", 0.6267, 0.3559, 0.2818], ["O", 0.1954, 0.3876, 0.4756], ["N", 0.4596, 0.9701, 0.4025], ["O", 0.5241, 0.8369, 0.1678], ["O", 0.2679, 0.5064, 0.2905], ["O", 0.3174, 0.6151, 0.8811], ["Ba", 0.8543, 0.4549, 0.3308], ["O", 0.0455, 0.2796, 0.3078], ["O", 0.4379, 0.1547, 0.6491], ["O", 0.0547, 0.6519, 0.6787], ["N", 0.8962, 0.7833, 0.1549], ["Tb", 0.5843, 0.5343, 0.2421], ["O", 0.9444, 0.1355, 0.7002], ["Tb", 0.6844, 0.7485, 0.1075], ["Tb", 0.2221, 0.3212, 0.2818], ["Tb", 0.0502, 0.083, 0.2958], ["N", 0.4492, 0.567, 0.1092], ["Ba", 0.6159, 0.7559, 0.4727], ["Tb", 0.3948, 0.4951, 0.7455], ["O", 0.7575, 0.3676, 0.4916], ["Ba", 0.8872, 0.5165, 0.0278], ["O", 0.8913, 0.8925, 0.7622], ["Ba", 0.4622, 0.2599, 0.163], ["Ba", 0.1174, 0.5354, 0.8434], ["Tb", 0.867, 0.9589, 0.0637], ["O", 0.9716, 0.618, 0.4285], ["Tb", 0.0736, 0.9935, 0.5529], ["N", 0.6879, 0.1587, 0.6096], ["O", 0.9275, 0.8761, 0.4911], ["O", 0.151, 0.1429, 0.8796], ["O", 0.0882, 0.5976, 0.0413], ["O", 0.5385, 0.5957, 0.7657], ["O", 0.5771, 0.7122, 0.9648], ["Tb", 0.3155, 0.2765, 0.5861], ["O", 0.9997, 0.3802, 0.6166], ["O", 0.4116, 0.9043, 0.9356], ["O", 0.6926, 0.5558, 0.0778], ["Tb", 0.5509, 0.5323, 0.9579], ["Tb", 0.0718, 0.2626, 0.764], ["Ba", 0.6736, 0.5127, 0.6331], ["O", 0.7279, 0.3486, 0.7625], ["Tb", 0.3032, 0.0764, 0.3984], ["O", 0.954, 0.1111, 0.4547], ["O", 0.281, 0.5789, 0.5841], ["Tb", 0.0261, 0.9946, 0.8377]]}, "structure_after_r2scan": {"lattice_angstrom": [[11.639, 0.29, -0.269], [0.29, 12.172, -0.112], [-0.269, -0.112, 12.266]], "sites_fractional": [["Ba", 0.3355, 0.0378, 0.7762], ["O", 0.4514, 0.876, 0.66], ["Ba", 0.2824, 0.7546, 0.7082], ["O", 0.7116, 0.8858, 0.9734], ["O", 0.7304, 0.8897, 0.3582], ["O", 0.1503, 0.9333, 0.7139], ["Ba", 0.2532, 0.0172, 0.0691], ["Ba", 0.322, 0.797, 0.3423], ["Tb", 0.5354, 0.0018, 0.5754], ["Tb", 0.067, 0.7752, 0.0889], ["Tb", 0.373, 0.4867, 0.442], ["Tb", 0.7702, 0.2009, 0.2269], ["Tb", 0.0297, 0.2784, 0.4823], ["O", 0.2483, 0.3467, 0.7545], ["O", 0.1759, 0.961, 0.4136], ["O", 0.2459, 0.8007, 0.1465], ["Tb", 0.9107, 0.78, 0.6397], ["Tb", 0.0853, 0.5404, 0.5456], ["Ba", 0.6217, 0.782, 0.7832], ["O", 0.6757, 0.1259, 0.3624], ["O", 0.7121, 0.9199, 0.6116], ["N", 0.2528, 0.3514, 0.0921], ["O", 0.5962, 0.0808, 0.8244], ["O", 0.9212, 0.0892, 0.1819], ["Tb", 0.7669, 0.0308, 0.759], ["N", 0.2316, 0.1339, 0.2542], ["Tb", 0.5549, 0.0016, 0.9862], ["Tb", 0.7913, 0.0174, 0.478], ["O", 0.8453, 0.3302, 0.1191], ["Tb", 0.5596, 0.2438, 0.725], ["O", 0.0467, 0.9308, 0.0043], ["N", 0.1729, 0.1663, 0.5488], ["Tb", 0.8748, 0.7623, 0.3355], ["N", 0.6606, 0.0958, 0.1202], ["O", 0.4095, 0.1377, 0.9954], ["Tb", 0.4044, 0.7598, 0.0372], ["Tb", 0.3232, 0.2869, 0.9314], ["O", 0.867, 0.0902, 0.9146], ["N", 0.4839, 0.3616, 0.8698], ["Tb", 0.606, 0.2781, 0.4442], ["Tb", 0.5952, 0.9805, 0.2709], ["O", 0.3822, 0.2842, 0.4008], ["Tb", 0.2607, 0.531, 0.1206], ["O", 0.4835, 0.6108, 0.3911], ["Ba", 0.7105, 0.262, 0.9602], ["O", 0.4915, 0.3826, 0.5956], ["O", 0.7234, 0.6593, 0.2912], ["Ba", 0.0347, 0.2343, 0.0567], ["O", 0.7615, 0.6855, 0.631], ["O", 0.0054, 0.3667, 0.89], ["Tb", 0.8289, 0.2554, 0.6369], ["N", 0.6226, 0.3662, 0.2855], ["O", 0.176, 0.3902, 0.4643], ["N", 0.4657, 0.9642, 0.4023], ["O", 0.5337, 0.8576, 0.1431], ["O", 0.2641, 0.5055, 0.294], ["O", 0.3272, 0.6062, 0.8674], ["Ba", 0.8453, 0.4556, 0.3202], ["O", 0.0291, 0.2776, 0.3025], ["O", 0.4261, 0.1496, 0.6175], ["O", 0.0608, 0.6645, 0.6759], ["N", 0.8915, 0.7982, 0.157], ["Tb", 0.5765, 0.5444, 0.2395], ["O", 0.9583, 0.123, 0.6989], ["Tb", 0.6928, 0.7477, 0.0979], ["Tb", 0.2102, 0.3225, 0.2846], ["Tb", 0.0577, 0.0835, 0.3047], ["N", 0.44, 0.5811, 0.1083], ["Ba", 0.6199, 0.7508, 0.4733], ["Tb", 0.4038, 0.488, 0.7427], ["O", 0.7853, 0.3433, 0.485], ["Ba", 0.8948, 0.5022, 0.0236], ["O", 0.8962, 0.891, 0.7772], ["Ba", 0.4594, 0.2459, 0.1818], ["Ba", 0.1193, 0.5409, 0.839], ["Tb", 0.853, 0.9738, 0.0557], ["O", 0.9671, 0.6142, 0.4214], ["Tb", 0.0763, 0.0068, 0.561], ["N", 0.6889, 0.1464, 0.6044], ["O", 0.9372, 0.8811, 0.4951], ["O", 0.1588, 0.1457, 0.8829], ["O", 0.0899, 0.6054, 0.0359], ["O", 0.5553, 0.5807, 0.7655], ["O", 0.5659, 0.7138, 0.9618], ["Tb", 0.3004, 0.292, 0.581], ["O", 0.0028, 0.3899, 0.6274], ["O", 0.3921, 0.905, 0.9314], ["O", 0.6934, 0.5558, 0.0744], ["Tb", 0.54, 0.538, 0.9587], ["Tb", 0.0779, 0.2666, 0.7631], ["Ba", 0.6992, 0.5011, 0.6405], ["O", 0.7282, 0.3246, 0.7622], ["Tb", 0.3132, 0.0876, 0.4152], ["O", 0.9453, 0.1147, 0.4515], ["O", 0.286, 0.5592, 0.587], ["Tb", 0.0305, 0.0016, 0.8397]]}, "notes_on_the_results": {"known_limit": "Against 12 measured cases on GaN and SiC, ten of this method's conduction edges were within about 0.8 eV, as often high as low. MgO's was about 3 eV too low, and that of an oxide of Al and Ti 1.5 eV too high. So a change in the barrier for electrons between insulators was no better than predicting none. Where our DFT code holds a lanthanide's 4f shell in the core, it uses pslibrary's PAW files with an added f projector. That projector was set by agreement with VASP, so a repeat in VASP isn't wholly independent. "}, "run_times": ["r²SCAN and HSE06 on the channel's crystal in our DFT code (8 atoms): 8 s on 16 vCPUs (Intel Xeon).", "melt, quench and vibrations of the glass with PET-MAD, 6 runs (96 atoms): 1,498 to 1,754 s each on 4 vCPUs (AMD EPYC).", "r²SCAN relaxation of the glass in our DFT code, 6 runs (96 atoms): 163 to 958 s each on 16 vCPUs (AMD EPYC, Intel Xeon).", "levels of the glass in our DFT code, once with HSE06 and twice with dielectric-dependent PBE0, 6 runs (96 atoms): 318 to 675 s each on 16 vCPUs (AMD EPYC, Intel Xeon).", "melt and quench of the insulator on the channel with PET-MAD, 10 runs (268 atoms): 740 to 1,811 s each on 16 vCPUs (AMD EPYC, Intel Xeon).", "r²SCAN relaxation of the stack in our DFT code, 10 runs (364 atoms): 273 to 986 s each on 16 vCPUs (AMD EPYC, Intel Xeon)."]}